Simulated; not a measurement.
{"formula": "Lu4Ir7Ge6", "space_group": "Im-3m", "property": "phonon-limited electrical resistivity", "method": {"name": "Harmonic phonons and their coupling to the electrons by linear response in r²SCAN, without spin–orbit coupling, and then the Boltzmann equation, whose result our own script scales to the converged plasma energy", "program": "dft", "known_error": "In our tests it gave 0.35 to 1.6 times the measured resistivities of 37 compounds, and typically 0.85 times."}, "notes": ["The mesh of phonons stands for a supercell 14 Å wide. The electrons' smearing of 0.4 eV, with which the phonons were calculated, can hide a weak charge-density wave. For the sums over the Fermi surface, the phonons and their coupling were interpolated onto a much denser mesh.", "The wire is a square one along an edge of the cubic cell, whose walls scatter every electron diffusely. Wires in other directions may differ: in our two tests on cubic metals, they gave up to 7% more in NiAl, and about twice as much in ReO₃.", "The mean free path isn't scaled to the converged plasma energy, and its convergence with the mesh for the Fermi surface wasn't checked. With an eighth of the points on the mesh for the Fermi surface, the resistivity comes out within 1%, and the wire's differs by under 1%. The full mesh's density of states is within 3% of the converged one. The phonons' own mesh wasn't refined.", "Spin–orbit coupling is left out, which may matter with Ir.", "In our tests on 20 superconductors, λ in r²SCAN was typically 1.5 times the value inferred from experiment."], "structure": {"cell": {"a": 8.272}, "sites": [["Lu", "8c", 0.25, 0.25, 0.25], ["Ir", "2a", 0, 0, 0], ["Ir", "12d", 0.25, 0, 0.5], ["Ge", "12e", 0.3166, 0, 0]], "relaxed_in": "r²SCAN", "starting_structure": "a calculated one from the Open Quantum Materials Database"}, "values": {"resistivity_300K_microohm_cm": 39, "resistivity_rise_300K_percent_per_K": 0.36, "resistivity_77K_microohm_cm": 6.2, "resistivity_of_8nm_wire_along_best_of_three_axes_300K_microohm_cm": 65, "current_weighted_mean_free_path_300K_nm": 7.9, "drude_lifetime_300K_fs": 17, "electronic_thermal_conductivity_by_wiedemann_franz_300K_W_per_m_K": 19, "plasma_energy_eV": 2.7, "root_mean_square_fermi_speed_1e6_m_per_s": 0.39, "states_of_both_spins_at_fermi_level_per_eV_per_atom": 0.3, "electron_phonon_coupling_lambda": 0.22, "transport_electron_phonon_coupling": 0.25, "phonon_energy_below_which_half_of_the_transport_coupling_lies_meV": 16, "phonon_energy_below_which_half_of_the_resistivity_at_77K_lies_meV": 15}, "ground_state": {"method": "r²SCAN", "program": "dft", "energy_above_hull_meV_per_atom": 0, "magnetic_order": "none"}, "notes_on_the_results": {"notes": ["In μΩ cm, the resistivity is 1207 times the transport coupling, λ_tr, over the square of the plasma energy in eV, times 0.96 for how fully 300 K excites the phonons, and times 0.99 for the rest: the current favours the states that scatter least, and the bands change within kT of the Fermi level. The rise with temperature and the value at 77 K are by Ziman's formula, which at 77 K lay 10 to 80% above the full Boltzmann equation in our tests."]}, "run_times": {"this_property": ["r²SCAN single point, 2 runs (17 atoms): 12 s (32 k-points) and 25 s (7×7×7 k-mesh) on 4 vCPUs (Intel Xeon).", "r²SCAN relaxation (17 atoms, 6×6×6 k-mesh, 3 steps): 6 s on 16 vCPUs (AMD EPYC).", "r²SCAN DFPT electron–phonon coupling with its ground state, Boltzmann resistivity and Eliashberg equations (17 atoms, 4×4×4 k-mesh, 2×2×2 q-mesh, 12×12×12 fine k- and q-mesh): 18 min on 60 vCPUs (Intel Xeon).", "Together these used 18 vCPU-hours."]}}